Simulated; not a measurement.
{"formula": "AuSe2Br", "space_group": "Cm", "property": "Mössbauer parameters", "of": {"nucleus": "197Au"}, "method": {"name": "r²SCAN+rVV10", "program": "dft", "known_error": "Those of linear gold(I) were 11 to 38% too small, and those of square-planar gold(III) up to 1.9 mm/s off, most of all where the measured one is near zero."}, "notes": ["Spin–orbit coupling is left out, which can move the gradients at and beside Au. In our tests it moved some heavy elements' by next to nothing, and Bi's in Bi₂Se₃ by over half."], "caution": "The crystal's structure or ground state is in some doubt; see the notes after the results.", "structure": {"cell": {"a": 12.409, "b": 3.737, "c": 4.46, "beta": 104.04}, "sites": [["Au", "2a", 0, 0, 0], ["Se", "2a", 0.4208, 0, 0.6306], ["Se", "2a", 0.5779, 0, 0.3639], ["Br", "2a", 0.244, 0, 0.9149]], "relaxed_in": "r²SCAN+rVV10", "starting_structure": "a calculated one from the Open Quantum Materials Database"}, "values": {"sites": {"Au": {"isomer_shift_mm_per_s": null, "quadrupole_splitting_mm_per_s": 2.05, "Vzz_1e21_V_per_m2": 18.8, "asymmetry": 0.4, "Vzz_axis": "at 88° to its shortest bond (to Se)"}}}, "ground_state": {"method": "r²SCAN+rVV10", "program": "dft", "energy_above_hull_meV_per_atom": 23, "magnetic_order": "none"}, "notes_on_the_results": {"notes": ["The parameters are for atoms at rest. Velocities are for the γ ray of 77.3 keV. The splitting has the sign of eQVzz, for the ground level's tabulated quadrupole moment Q of +547 mb (Stone, IAEA, INDC(NDS)-0833, 2021).", "At Au the isomer shift comes out as +1.72 mm/s.", "By Löwdin's projections in the DFT code, Au's d orbitals hold 9.48 electrons, and dxy + dx²−y² − (dxz + dyz)/2 − dz² is −0.35, with z along the axis of Vzz. These counts move charge from anions to cations, so they compare only between sites with like neighbours, and to about 0.03 electron. A positive imbalance makes Vzz more positive, but uneven p orbitals, which aren't counted, often outweigh it.", "The isomer shift is against a source in Pt, from the density at the nucleus by a straight line that is fitted to the measured shifts of 12 sites. It misses those by nearly a fifth of their range, so the shift isn't given as a value.", "The remaining notes are on the crystal's structure and ground state.", "Another structure of this formula, one from Alexandria in space group Cmcm, lies 18 meV per atom below the crystal.", "The ground state's bands, in r²SCAN+rVV10, touch or overlap only slightly, and that functional can close a real gap."]}, "run_times": {"this_property": ["r²SCAN+rVV10 single point with electric field gradients (4 atoms, 10,584 k-points): 2.6 min on 16 vCPUs (Intel Xeon).", "r²SCAN+rVV10 single point with electric field gradients on a coarser k-mesh as a check (4 atoms, 3,920 k-points): 4.4 min on 4 vCPUs (Intel Xeon).", "r²SCAN+rVV10 single point (4 atoms, 2,304 k-points): 16 s on 16 vCPUs (AMD EPYC).", "Together these used 63 vCPU-minutes."]}}